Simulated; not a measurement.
{"formula": "CaCuIn", "space_group": "Pnma", "property": "orbital make-up of the electronic states", "method": {"name": "r²SCAN, with Löwdin's projections of the states", "program": "our DFT code", "known_error": "In our tests on 61 crystals, our DFT code and VASP agreed within 0.05 eV on a centre and 1 point on a share nine times in ten, but another choice of orbitals often changes a share by 10 to 60% of itself, and typically moves a centre by 0.1 eV, or by 0.3 for an early metal's d and 0.7 for a metal's p."}, "notes": ["Our DFT code projects the states on free atoms' orbitals, made orthogonal by Löwdin's method, and our own script averages over energy, so counts and shares are approximate.", "A shell's centre is the mean energy of the middle 80% of its filled states, over all its element's atoms, and its marks are the means around their 10% and 90% points. Its count includes its share of the bonds, so a formally empty shell has one too.", "Energies are from the Fermi level, and states are counted down to −12 eV, or −17 for In 5s and In 5p. A shell may have gaps between its marks, so its centre is a mean and needn't be a level. Weight in a distant band can pull a mark far out, and the centre too.", "Densities of states are of both spins, and are converged to about 5%, except beside narrow peaks and in dips. Those at the Fermi level are averaged over about 0.1 eV, so beside a steep edge they take in its tail.", "The rest of the states lies in shells that aren't named, such as most elements' outer s, or in no orbital, as between the atoms. Most metals' empty p shells aren't projected on, so their neighbours' counts and shares take in part of that weight.", "The empty d shell of Ca is projected on for the shares, and not for the counts.", "The d shell of Ca is wide enough to take in part of the neighbours' states, so its weight at the Fermi level can be too high.", "These states are calculated without spin–orbit coupling, which would split In 5p."], "values": {"filled_shells": {"Cu 3d": {"electrons_per_atom": 9.8, "centre_eV": -3.04, "lower_mark_eV": -3.4, "upper_mark_eV": -2.6}, "In 5s": {"electrons_per_atom": 1.5, "centre_eV": -5.57, "lower_mark_eV": -7.7, "upper_mark_eV": -1.8}, "In 5p": {"electrons_per_atom": 2.9, "centre_eV": -2.15, "lower_mark_eV": -5.0, "upper_mark_eV": -0.4}}, "states_at_the_fermi_level_per_eV_per_atom": 0.37, "mean_states_per_eV_per_atom_in_ranges_from_the_fermi_level": {"−1.5 to 0 eV": 0.46, "−0.3 to 0 eV": 0.4, "0 to 0.3 eV": 0.39, "0 to 1.5 eV": 0.44}, "shares_at_the_fermi_level_percent": {"In 5p": 47, "Ca 3d": 28, "Cu 3d": 6, "In 5s": 3, "the rest": 15}, "states_at_the_fermi_level_per_eV_per_atom_of_its_element": {"Ca 3d": 0.31, "Cu 3d": 0.067, "In 5s": 0.037, "In 5p": 0.52}}, "structure": {"cell": {"a": 7.272, "b": 4.503, "c": 8.084}, "sites": [["Ca", "4c", 0.0249, 0.25, 0.1812], ["Cu", "4c", 0.2853, 0.25, 0.8788], ["In", "4c", 0.1558, 0.25, 0.5634]], "relaxed_in": "r²SCAN", "starting_structure": "a calculated one from the Alexandria database"}, "ground_state": {"method": "r²SCAN", "program": "our DFT code", "energy_above_hull_meV_per_atom": 30, "magnetic_order": "none"}, "notes_on_the_results": {"notes": ["Within 1.5 eV of the Fermi level the density of states, per eV and atom and averaged over about 0.1 eV, is highest (0.59) at the upper end of that range. Within 1.5 eV of the Fermi level it is lowest (0.37) at the Fermi level."]}, "run_times": {"this_property": ["Our DFT code, r²SCAN single point with density of states, 2 runs (12 atoms, 200 k-points, 1,080-point k-mesh for the density of states): 33 to 36 s each on 16 vCPUs (AMD EPYC).", "Of these, the runs added for the analysis of the shells (methods run: r²SCAN) used 8.8 vCPU-minutes.", "Of these, the runs added for the analysis of the Fermi level (methods run: r²SCAN) used 9.6 vCPU-minutes.", "A calculation may also rest on runs that weren't added for it."]}}